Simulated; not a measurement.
{"formula": "FeSO4·2H2O", "space_group": "Pccn", "property": "relaxed structure and formation energy", "method": {"name": "r²SCAN+U (U = 2.5 eV on Fe)", "program": "dft", "known_error": "On oxides and halides with a U in our tests, it missed measured formation enthalpies by 0.03 eV per atom and volumes by 1% on average. Its competing phases and elements may have used one too. Put on one zero, their energies agreed within 0.13 meV per atom in nine of ten, but about one magnetic run in fifty ended in another state."}, "notes": ["A learned potential took the relaxation's first steps, and DFT finished it. No distortion of lower symmetry was looked for, except any that an order of spins or orbitals brings, so the crystal may be unstable against one.", "The hull is built from a list of measured and predicted phases of these elements, in the same method. Most of those were relaxed by a learned potential and then loosely by DFT, which in a few left the potential's cell as it was.", "The energies of the metals with a U, and of O₂, F₂ and Cl₂, each have a shift that is fitted to measured formation enthalpies.", "The formation energy leaves out zero-point energy, which matters with so much hydrogen.", "A label such as H1 counts that element's sites, in the structure's order.", "The formation energy is relative to Fe's fitted energy, H₂ molecules, orthorhombic S₈ and O₂'s fitted energy.", "In our tests on oxides, the gap in r²SCAN with a U missed measured ones by 0.5 eV on average, and was about as often too wide as too narrow.", "r²SCAN+U can choose the wrong magnetic order, or give one to a crystal that really has none."], "caution": "Some of these results are doubtful; see the notes after them.", "values": {"formation_energy_eV_per_atom": -1.366, "energy_above_hull_meV_per_atom": 21, "band_gap_eV": 3.57, "gap_is_direct": true, "least_direct_gap_eV": 3.57, "density_g_per_cm3": 2.8, "volume_Å3_per_atom": 9.28, "magnetic_order": "antiferromagnetic", "kind_of_order_is_decided_in_this_method": true, "net_moment_μB_per_formula_unit": 0.0, "dimensions_of_bonding": 3, "is_polar": false, "nearest_neighbours_Å": {"H–O": 0.96, "S–O": 1.47, "Fe–O": 2.06}, "neighbours": {"Fe": "6 O (2 at 2.06, 2 at 2.14 and 2 at 2.16 Å) [FeO₆ octahedron, angles 85 to 95°]", "H1": "1 O at 0.97 Å, facing 1 O at 1.93 Å (O–H···O 166°)", "H2": "1 O at 0.96 Å, facing 1 O at 2.26 Å (O–H···O 154°)", "S": "4 O (2 at 1.47 and 2 at 1.49 Å)", "O1 and O2": "1 S at 1.47 to 1.49 Å and 1 Fe at 2.14 to 2.16 Å (S–O–Fe 129 to 153°)", "O3": "2 H at 0.96 and 0.97 Å (109° apart) and 1 Fe at 2.06 Å"}, "lowest_mixture_of_other_formulas": [{"formula": "FeSO4·H2O", "space_group": "C2/c", "share_of_atoms": 0.625, "formation_energy_eV_per_atom": -1.484}, {"formula": "FeSO4·7H2O", "space_group": "P2_1/c", "share_of_atoms": 0.375, "formation_energy_eV_per_atom": -1.225}], "energy_above_that_mixture_meV_per_atom": 21}, "measured": ["Measured: volume 9.17 Å³/atom (293 K, diffraction)."], "structure": {"cell": {"a": 5.879, "b": 8.548, "c": 8.866}, "sites": [["Fe", "4a", 0, 0, 0], ["H", "8e", 0.0865, 0.6467, 0.0028], ["H", "8e", 0.1358, 0.5937, 0.1699], ["S", "4c", 0.25, 0.25, 0.2318], ["O", "8e", 0.0508, 0.2071, 0.1359], ["O", "8e", 0.1896, 0.1137, 0.8251], ["O", "8e", 0.1894, 0.5879, 0.0671]], "relaxed_in": "r²SCAN+U (U = 2.5 eV on Fe)", "before_relaxation": {"source": "a calculated one from the Materials Cloud three-dimensional crystals database, as copied in the data set Massive Atomic Diversity", "space_group": "Pccn", "cell": {"a": 5.831, "b": 8.511, "c": 8.809}, "sites": [["Fe", "4a", 0, 0, 0], ["H", "8e", 0.0897, 0.6515, 0.0012], ["H", "8e", 0.1303, 0.5716, 0.1657], ["S", "4c", 0.25, 0.25, 0.2247], ["O", "8e", 0.0467, 0.2095, 0.1268], ["O", "8e", 0.1928, 0.1106, 0.8184], ["O", "8e", 0.1953, 0.5879, 0.0645]]}}, "notes_on_the_results": {"notes": ["Through its 6 O, Fe shares corners with 4 S. Through its 4 O, S shares corners with 4 Fe.", "Occupations of the d shells' natural orbitals, out of 1 for each spin, with U = 2.5 eV on Fe: Fe, majority 1.00 × 3, 0.99 × 2 and minority 0.99, 0.09, 0.08, 0.03, 0.02.", "The electrons with a U may settle in several states, and this is the lowest that a search found in this cell.", "The band gap is direct, at Γ."]}, "run_times": {"relaxation_and_ground_state": ["The learned potential PET-OMat, first guess at the structure, which DFT may not use (48 atoms): 12 s on 4 vCPUs (AMD EPYC).", "r²SCAN+U single point, 23 runs (spin-polarised): from 12 s (48 atoms, 16 k-points, light settings) to 45 s (48 atoms, 90 k-points) on 16 vCPUs (AMD EPYC), summing to 9.2 min.", "r²SCAN+U single point (48 atoms, 24 k-points, light settings): 17 s on 4 vCPUs (AMD EPYC).", "r²SCAN+U search for the lowest filling of the orbitals, 2 runs (48 atoms, 8 k-points, spin-polarised, light settings): 34 s to 2.8 min each on 4 vCPUs (AMD EPYC).", "r²SCAN+U relaxation (48 atoms, 24 k-points, spin-polarised, 9 steps): 48 s on 16 vCPUs (AMD EPYC).", "r²SCAN+U single point with band energies, 2 runs (48 atoms, 90 k-points, spin-polarised): 36 s (bands at 6 k-points) and 49 s (bands at 46 k-points) on 16 vCPUs (AMD EPYC).", "Together these used 3.3 vCPU-hours."]}}